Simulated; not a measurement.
{"formula": "CaCo4O8", "space_group": "C2/m", "property": "magnetocrystalline anisotropy and orbital moments", "method": {"name": "r²SCAN with spin–orbit coupling, by second variation with a local stand-in for r²SCAN's exchange–correlation kernel in the spins' response", "program": "dft", "known_error": "Our tests hardly cover such a crystal, and so don't give its error."}, "notes": ["Orbital moments are means over a site's atoms, within atomic spheres, in second variation, and positive where parallel to the atom's spin.", "The finest k-mesh has 1,080 points, with 76 empty bands and a smearing of 0.05 eV.", "The anisotropy is for 0 K, and includes the dipolar energy. We haven't tested the orbital moments against measurements.", "The remaining notes are on the crystal's structure and ground state.", "In our tests on oxides, the gap in r²SCAN with a U missed measured ones by 0.5 eV on average, and was about as often too wide as too narrow.", "r²SCAN+U can choose the wrong magnetic order, or give one to a crystal that really has none."], "caution": "Some of these results are doubtful; see the notes after them.", "structure": {"cell": {"a": 12.432, "b": 2.866, "c": 8.7, "beta": 129.83}, "sites": [["Ca", "2a", 0, 0, 0], ["Co", "4i", 0.1407, 0, 0.4676], ["Co", "4i", 0.3355, 0, 0.1786], ["O", "4i", 0.0456, 0, 0.7556], ["O", "4i", 0.299, 0, 0.9327], ["O", "4i", 0.3407, 0, 0.6614], ["O", "4i", 0.3701, 0, 0.4097]], "relaxed_in": "r²SCAN+U (U = 2.3 eV on Co)", "starting_structure": "a calculated one from the Materials Project"}, "values": {"anisotropy_constant_MJ_per_m3": 0.029, "anisotropy_energy_meV_per_magnetic_atom": 0.011, "easy_axis": "[1 0 0.45]", "hard_axis": "b", "direction_is_clear_of_the_known_error": false, "orbital_moments_μB": {"spins along [1 0 0.45]": {"Co1": 0.009, "Co2": 0.003, "O4": 0.001}, "spins along [0.29 0 1]": {"Co1": 0.018, "Co2": 0.022, "O4": 0.006}}}, "ground_state": {"method": "r²SCAN+U", "program": "dft", "energy_above_hull_meV_per_atom": 79, "magnetic_order": "antiferromagnetic"}, "notes_on_the_results": {"notes": ["In the calculated order, spins are opposed in all of the Co2–Co2 pairs at 2.79 Å and in none at 2.87 Å. An element's sites are numbered as they come in the structure. The real crystal's pattern can be another.", "These values may be far off, even in sign, since it is an insulator whose Co has 3 of one spin's d orbitals, and 3 of the other's, over 80% full.", "Spin–orbit coupling is added to the collinear state by second variation. In r²SCAN the spin moments within atomic spheres are Co1 ±0.30, Co2 ±0.34, O4 ±0.25 μB. This calculation leaves out the U, so its moments and gap differ from the ground state's. Without spin–orbit coupling, and on a rough k-mesh, the gap is about 0.6 eV.", "The easiest direction comes out as [1 0 0.45]. Spins along [0.29 0 1] cost 0.0109 meV per magnetic atom more, and along b, the hardest, 0.0677. The barrier between the first two is K = 0.0293 MJ/m³, to within about 0.0092 from the k-points and their smearing. K is less than semilocal functionals usually miss by in an insulator, so which direction is easier isn't settled.", "In meV per magnetic atom, the energy along [0.29 0 1] less that along [1 0 0.45] is made of +0.0170 from spin–orbit coupling in second variation and −0.0061 from the dipolar fields of every atom's moment, an anion's too (without a sample's shape). Half the change in each element's spin–orbit energy is Ca +0.0002, Co +0.0165, O +0.0010. That splits what two elements cause together equally between them, and would add up to the first part if second order were exact.", "The DFT code's own check of how the spins respond is poor here, so second variation may be far off a self-consistent result.", "The remaining notes are on the crystal's structure and ground state.", "The crystal's relaxation began in space group Cm with 13 atoms in the primitive cell, and ended within 0.03 Å of the higher symmetry of space group C2/m.", "Another structure of this formula, one from the Materials Project in space group C2/m too but 25% larger in volume, lies 41 meV per atom below the crystal."]}, "run_times": {"this_property": ["r²SCAN single point with force-theorem magnetic anisotropy, 2 runs (13 atoms, 135 k-points, spin-polarised): 64 s and 2.6 min (1,080-point k-mesh for the non-self-consistent bands) on 16 vCPUs (Intel Xeon).", "pymatgen, Ewald sums of magnetic dipoles: 1 s on 4 vCPUs (AMD EPYC).", "Together these used 59 vCPU-minutes."]}}